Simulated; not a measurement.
{"formula": "Ca2Pd4ZnGe3", "space_group": "P-4m2", "property": "optical response and colour of a metal", "method": {"name": "r²SCAN", "program": "dft", "known_error": "In our tests on 21 metals, its reflectance near 633 nm missed the measured one by 4 percentage points in the median, but by 19 to 28 in copper, TiN and AuAl₂, and in an earlier test by 38 in VN."}, "notes": ["The spectrum is that of independent particles, without local fields or spin–orbit coupling. The free electrons' damping isn't calculated, but taken as 0.1 eV. The transitions between bands are smeared by 0.1 eV, and their lifetimes, which would smooth peaks and dips, are left out.", "A reflectance is a flat surface's at normal incidence, and the colour is that of its mirror reflection in daylight. They and ε are means over polarisations. The film is free-standing and has that mean ε, and the sunlight is AM1.5G. The sphere is far smaller than the wavelength, and a value for a range is a mean over photon energy.", "The lowest plasmon is taken as the first energy at which ε₁ rises through zero with an ε₂ under 2, or under 5 if that zero is sharp. The strongest peak of energy loss can lie far higher. Over 8 eV ε₁ often grazes zero, so the plasmon can be many eV wide, and another zero could have counted. Its energy hasn't been tested against measurement."], "values": {"unscreened_plasma_energy_of_free_electrons_eV": 5.14, "least_unscreened_plasma_energy_over_polarisations_eV": 4.48, "polarisation_of_plasmon_and_onset": "across c", "lowest_plasmon_eV": 12.92, "interband_onset_eV": null, "reflectance_percent": {"450 nm": 54, "550 nm": 62, "633 nm": 67, "650 nm": 68}, "permittivity_at_633_nm": {"ε1": -10, "ε2": 11}, "interband_ε2": {"0.5 eV": 70, "0.75 eV": 46, "1 eV": 31, "1.25 eV": 21, "1.5 eV": 19, "2 eV": 10, "3 eV": 5.0, "5 eV": 5.9}, "plasmonic_quality_−ε1/ε2_at_633_nm": 0.95, "colour_CIELAB": {"L*": 84, "a*": -2, "b*": 8, "C*": 8}, "sunlight_absorbed_by_an_opaque_piece_percent": 32, "daylight_through_a_10_nm_film_percent": 39, "width_of_hyperbolic_range_eV": 0.0, "absorption_of_a_small_sphere_in_water_um2_per_um3": {"400 to 700 nm": 34, "700 to 1350 nm": 4.9}, "mean_interband_ε2_from_800_to_2500_nm": 34}, "structure": {"cell": {"a": 4.281, "c": 10.185}, "sites": [["Ca", "2g", 0, 0.5, 0.2508], ["Pd", "1a", 0, 0, 0], ["Pd", "1b", 0.5, 0.5, 0], ["Pd", "2g", 0, 0.5, 0.6315], ["Zn", "1c", 0.5, 0.5, 0.5], ["Ge", "1d", 0, 0, 0.5], ["Ge", "2g", 0, 0.5, 0.8715]], "relaxed_in": "r²SCAN", "starting_structure": "a calculated one from the Alexandria database"}, "ground_state": {"method": "r²SCAN", "program": "dft", "energy_above_hull_meV_per_atom": 39, "magnetic_order": "none"}, "notes_on_the_results": {"notes": ["The free electrons' plasma energy is 5.14 eV (5.4 across c and 4.5 along c). The plasmon is given for light polarised across c, where the crystal conducts best. That polarisation's ε₁ first rises through zero at 3.96 eV, but with an ε₂ of 5.2 that is too damped to count as a plasmon. The lowest zero that is sharp, or has little loss, is the plasmon at 12.92 eV.", "For light polarised across c, the ε₂ of the transitions between bands is already over 1 at 0.3 eV, the lowest energy that is looked at, so no onset is given. A clear window, in which it stays under 1 just above the plasmon, is looked for only where the plasmon lies under 5 eV.", "At 633 nm, by axis, ε is −7.2 + 11i across c and −16 + 9.7i along c. Depending on the polarisation, it reflects 61% across c and 79% along c, a contrast of 18 points.", "Between 0.5 and 5 eV, a small sphere of it in water absorbs with its most prominent peak at 2.85 eV, where its cross-section for each volume is 65 μm² per μm³ and ε is −3.1 + 3.0i. The sphere's plasmon needs ε₁ near −3.5 and a small ε₂.", "From 5.20 eV to 7.14 eV, ε₁ is negative for one polarisation and positive for another, and that is the widest of several such stretches. But to count as hyperbolic it has to be larger in size than ε₂ in both, and no such range is 0.05 eV wide. Within that stretch it comes nearest at 5.34 eV, where ε is 0.48 + 5.5i across c and −0.61 + 6.6i along c."]}, "run_times": {"this_property": ["r²SCAN single point with independent-particle optics (10 atoms, 294 k-points, 147-point k-mesh for the optics, 162 bands, k·p interpolation between the k-points): 1.9 min on 4 vCPUs (AMD EPYC)."]}}